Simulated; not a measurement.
{"fragment": "F", "formula": "F", "covered_by": "Ru*, 14 in the cell, or 14.4 a nm²", "face": "CsCl-type RuSi(110)", "about": "Part of a network of reactions for the thermal atomic layer deposition of RuSi on itself. The slab was cut from the crystal at rev-vdW-DF2's lattice (a = 2.931 Å), and is 6.3 Å thick, with its lowest 50% of atoms held and Ru and Si outermost. In rev-vdW-DF2 it had the lowest surface energy of 8 endings of 5 low-index faces that aren't polar, each in its smallest cell, at chemical potentials midway between those of the film's equilibria with its two neighbouring solids. In rev-vdW-DF2's tests of this slab with Cl, CO and an adatom, a finer k-mesh than the energies' moved an energy of adsorption by up to 0.03 eV (1.5%), a wider cell (where the site was the same) by 0.02 eV (1.1%), and more held layers by 0.04 eV (2.2%), where the percentages are of those energies' mean size. The film is taken to be this form of the crystal, though it may grow in another, or be amorphous.", "method": "Plane-wave PAW DFT in our DFT code. rev-vdW-DF2 made the structures and vibrations, from starts that learned potentials proposed, and r²SCAN+rVV10, optB88-vdW and RPBE are single points on those structures. optB88-vdW is close kin to rev-vdW-DF2, so their agreement shows little. RPBE has no dispersion, so it binds large fragments too weakly, to the slab and to each other. A star marks what is adsorbed. Energies are electronic, with no zero-point energy unless they say so. PET-MAD ran with D3 dispersion. The slab is Ru32Si32, with its lowest 32 atoms held, in a cell of 0.97 nm² by 22.5 Å, with a dipole correction. Its k-mesh is 2×2 shifted for structures and 3×3 for energies, which are extrapolated from a Gaussian smearing of 0.2 eV. Each energy had a search for lower electronic states. rev-vdW-DF2's also tested for a magnet, and the other methods have spin only where it found one. But r²SCAN+rVV10, which favours magnets, was tried with spin on this layer in any case. In a bond or a structure the slab's atoms are marked (s) and the layer's (l), and z is from the slab's highest atom under the layer alone. Atoms count as bonded within 1.22 times the sum of their covalent radii plus 0.1 Å, and hollows of different stacking aren't told apart. Wavenumbers are with the slab held still, so by the reduced mass the stretch of a bond to one of its atoms is too low, by up to about half where that atom is much the lighter. The layer is held still too, so the stretch of a heavy atom's bond to one of its light atoms can be several times too low. The layer serves as the surface. Its atoms stay near their places in the lowest arrangement found in which all touch the slab, and none of the slab's moves by over about 1.8 Å. Each energy is taken against that layer alone. Whatever the equation names is added to the whole layer. Whether such a layer would form, or last at a process's temperature, isn't tested here.", "the_layer_alone_in_rev-vdW-DF2": {"copies_by_their_bonds": {"Ru to 2 Ru and 1 Si": 6, "Ru to 2 Ru and 2 Si": 5, "Ru to 1 Ru and 2 Si": 3}, "contacts_of_bonding_length_between_copies": {"Ru–Ru": 35}}, "known_errors": ["Against 9 binding energies of H, O and small molecules on Ru, Rh and Ir, derived from measurements, the mean absolute error was 0.33 eV (29% of the mean size) in rev-vdW-DF2, 0.49 (43%) in r²SCAN+rVV10, 0.33 (29%) in optB88-vdW and 0.29 (25%) in RPBE. In rev-vdW-DF2, all of them were too strong. RPBE's error is mostly that of NH₃ and two alkanes, which it binds too weakly or not at all. In rev-vdW-DF2, 7 differences between them of over 0.2 eV (0.61 on average) were 25% off, and 100% had the right sign. So rev-vdW-DF2 missed our pass mark (0.2 eV and 25%, with differences under 50% off and 85% right in sign). Trends between faces are barely tested. No measured case had a halogen, a precursor or a large ligand, or was on Mo or a compound.", "That check is of clean faces. Among spectators only two values were checked, water's binding among O on Ru and CO's barrier to burning among O on Rh (with 0.44 of a layer, against the measured 0.5), and the mean absolute error was 0.18 eV (20% of the mean size) in rev-vdW-DF2, 0.33 (37%) in r²SCAN+rVV10, 0.18 (21%) in optB88-vdW and 0.27 (30%) in RPBE. These are too few for a pass.", "A lower arrangement may exist. A fragment that is no step's reactant has seldom had such a start.", "Of 161 random states and tops on covered faces, a search twice as long from another seed found one lower by over 0.1 eV for 29 (18%), by 1.12 eV at most, and only a higher one for 25. It found one for 1 of the 2 that had none.", "In 14 random cases with no spin in the narrower cells, VASP's r²SCAN+rVV10 gave the saddles' heights over their two ends within 0.008 eV of this program's on average (1.0% of their mean size), and 0.04 eV at worst."], "search": "The learned potential PET-MAD relaxed 32 starts. Another learned potential relaxed the lowest again, with more starts. DFT relaxed 2 of the proposed structures.", "reaction": "F(g) → F*", "its_energy_eV": {"covered": {"rev-vdW-DF2": -4.93, "r²SCAN+rVV10": -4.97, "optB88-vdW": -4.9, "RPBE": -4.35, "range": "0.62 eV, 13% of their mean size (0.07 eV without RPBE)", "signs": "agree"}, "clean": {"rev-vdW-DF2": -4.7, "r²SCAN+rVV10": -4.51, "optB88-vdW": -4.8, "RPBE": -4.31}}, "rise_from_the_clean_face_eV": {"rev-vdW-DF2": -0.22, "r²SCAN+rVV10": -0.46, "optB88-vdW": -0.1, "RPBE": -0.04, "range": "0.42 eV, 205% of their mean size (0.36 eV without RPBE)", "signs": "agree"}, "in_rev-vdW-DF2": {"bonded": "F to 2 Ru", "bonded_on_the_clean_face": "F to 1 Si", "bonds_to_the_slab_Å": {"F1–Ru(l)": [2.08, 2.08]}, "bader_charge_e": -0.65, "work_function_eV": {"the_layer_alone": 5.28, "with_it": 5.41}, "wavenumbers_cm-1": "112 302 305", "structure_Å": "F1 0.00 0.00 2.88; Ru(l) 1.45 -1.02 1.80; Ru(l) -1.45 1.02 1.80"}, "doubts": ["Some of these results are doubtful; see the notes after them."], "notes_on_the_results": {"doubts": ["F* moves distant atoms of the slab or the layer by up to 0.66 Å, so its energy may include a change of the face itself.", "F* had the program's warning on its electronic state: changed order.", "The layer alone had the program's warning on its electronic state: changed order, unconfirmed state."]}, "run_times": ["a search for a fragment's layers with the learned potential PET-MAD (84 atoms): 1,444 s on 16 vCPUs (AMD EPYC).", "anneals by molecular dynamics, and relaxations with a learned potential, and not DFT (78 atoms): 127 s on one shared H100.", "relaxations with a learned potential, and not DFT, 2 runs (78 to 79 atoms): 2 to 6 s each on one shared H100.", "rev-vdW-DF2 relaxation of a slab in our DFT code, 7 runs (78 to 79 atoms): 112 to 224 s each on 16 vCPUs (AMD EPYC, Intel Xeon).", "rev-vdW-DF2 single point on a slab in our DFT code, with a search for lower electronic states, 3 runs (78 to 79 atoms): 22 to 296 s each on 16 vCPUs (AMD EPYC).", "a search for a fragment's poses with the learned potential PET-MAD (79 atoms): 67 s on 16 vCPUs (AMD EPYC).", "r²SCAN+rVV10 single point on a slab in our DFT code, with a search for lower electronic states, 4 runs (78 to 79 atoms): 130 to 2,459 s each on 16 vCPUs (AMD EPYC, Intel Xeon).", "optB88-vdW single point on a slab in our DFT code, with a search for lower electronic states, 2 runs (78 to 79 atoms): 47 to 145 s each on 16 vCPUs (AMD EPYC, Intel Xeon).", "RPBE single point on a slab in our DFT code, with a search for lower electronic states, 2 runs (78 to 79 atoms): 52 to 114 s each on 16 vCPUs (AMD EPYC, Intel Xeon).", "rev-vdW-DF2 force constants of an adsorbate by finite differences in our DFT code (79 atoms): 57 s on 16 vCPUs (AMD EPYC)."]}